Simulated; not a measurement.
{"formula": "Pt2In3", "space_group": "P-3m1", "property": "orbital make-up of the electronic states", "method": {"name": "r²SCAN, with Löwdin's projections of the states", "program": "our DFT code", "known_error": "In our tests on 61 crystals, our DFT code and VASP agreed within 0.05 eV on a centre and 1 point on a share nine times in ten, but another choice of orbitals often changes a share by 10 to 60% of itself, and typically moves a centre by 0.1 eV, or by 0.3 for an early metal's d and 0.7 for a metal's p."}, "notes": ["Our DFT code projects the states on free atoms' orbitals, made orthogonal by Löwdin's method, and our own script averages over energy, so counts and shares are approximate.", "A shell's centre is the mean energy of the middle 80% of its filled states, over all its element's atoms, and its marks are the means around their 10% and 90% points. Its count includes its share of the bonds, so a formally empty shell has one too.", "Energies are from the Fermi level, and states are counted down to −12 eV, or −17 for In 5s and In 5p. A shell may have gaps between its marks, so its centre is a mean and needn't be a level. Weight in a distant band can pull a mark far out, and the centre too.", "Densities of states are of both spins, and are converged to about 5%, except beside narrow peaks and in dips. Those at the Fermi level are averaged over about 0.1 eV, so beside a steep edge they take in its tail.", "The rest of the states lies in shells that aren't named, such as most elements' outer s, or in no orbital, as between the atoms. Most metals' empty p shells aren't projected on, so their neighbours' counts and shares take in part of that weight.", "These states are calculated without spin–orbit coupling, which would split In 5p and Pt 5d."], "structure": {"cell": {"a": 4.566, "c": 5.569}, "sites": [["Pt", "2d", "1/3", "2/3", 0.1623], ["In", "1a", 0, 0, 0], ["In", "2d", "1/3", "2/3", 0.6504]], "relaxed_in": "r²SCAN", "starting_structure": "a calculated one from the Materials Project"}, "values": {"filled_shells": {"Pt 5d": {"electrons_per_atom": 9.1, "centre_eV": -3.62, "lower_mark_eV": -5.4, "upper_mark_eV": -2.1}, "In 5s": {"electrons_per_atom": 1.0, "centre_eV": -6.53, "lower_mark_eV": -9.4, "upper_mark_eV": -2.1}, "In 5p": {"electrons_per_atom": 2.0, "centre_eV": -4.06, "lower_mark_eV": -8.1, "upper_mark_eV": -0.9}}, "states_at_the_fermi_level_per_eV_per_atom": 0.2, "mean_states_per_eV_per_atom_in_ranges_from_the_fermi_level": {"−1.5 to 0 eV": 0.35, "−0.3 to 0 eV": 0.21, "0 to 0.3 eV": 0.21, "0 to 1.5 eV": 0.26}, "shares_at_the_fermi_level_percent": {"In 5p": 49, "Pt 5d": 28, "In 5s": 13, "the rest": 10}, "states_at_the_fermi_level_per_eV_per_atom_of_its_element": {"Pt 5d": 0.14, "In 5s": 0.045, "In 5p": 0.17}}, "ground_state": {"method": "r²SCAN", "program": "our DFT code", "energy_above_hull_meV_per_atom": 14, "magnetic_order": "none"}, "notes_on_the_results": {"notes": ["Within 1.5 eV of the Fermi level the density of states, per eV and atom and averaged over about 0.1 eV, is highest (0.48) at −1.35 eV. Within 1.5 eV of the Fermi level it is lowest (0.20) at −0.05 eV."]}, "run_times": {"this_property": ["Our DFT code, r²SCAN single point with density of states (5 atoms, 567 k-points, 3,468-point k-mesh for the density of states): 47 s on 4 vCPUs (Intel Xeon)."]}}